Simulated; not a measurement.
{"formula": "CaB4S7", "space_group": "Pmn2_1", "property": "point defect", "of": {"defect": "Li on Ca's site"}, "method": {"name": "r²SCAN supercell at one k-point, searched from several starting structures in PBEsol, corrected for its size, and set against HSE06's band edges", "program": "VASP 6.6.1, with our DFT code for the band edges and the permittivity, and pydefect 0.10.1 for the correction", "known_error": "Twenty-four acceptors' levels were 0.26 eV from measured ones on average, and mostly too deep, and localised holes were up to 0.8 eV too deep; formation energies were 0.5 eV off for Schottky and Frenkel pairs, nearly all in halides, and a like calculation of neutral oxygen vacancies was 0.8 eV off."}, "notes": ["Charges from +3 to −1 were calculated, in a supercell of 96 atoms whose images lie 10.9 Å apart. There, at one mean-value k-point, away from Γ, VASP relaxed 17 defect structures with PBEsol, and then, with r²SCAN, the best at each charge that the defect held. A relaxation stops, often at its first step in the second functional, once it is predicted to gain under 4 meV more in the first or 8 meV in the second, and that gain is counted. One that runs out of steps may have up to 50 meV left. The size correction (after Kumagai and Oba) uses a static permittivity of 11.1 to 17.9 by axis.", "The remaining notes are on the crystal's structure and ground state.", "The gap in r²SCAN is typically 20 to 30% too narrow, by our tests."], "caution": "Some of these results are doubtful; see the notes after them.", "structure": {"cell": {"a": 13.165, "b": 5.469, "c": 5.27}, "sites": [["Ca", "2a", 0, 0.1569, 0], ["B", "4b", 0.1228, 0.6694, 0.3721], ["B", "4b", 0.2475, 0.1744, 0.389], ["S", "2a", 0, 0.8238, 0.4878], ["S", "4b", 0.1232, 0.3328, 0.4668], ["S", "4b", 0.1255, 0.7124, 1.0106], ["S", "4b", 0.2402, 0.8385, 0.5111]], "relaxed_in": "r²SCAN", "starting_structure": "a calculated one from the Alexandria database"}, "values": {"host_band_gap_eV": 3.77, "stable_charges": [0, -1], "further_charges_may_be_stable": true, "transition_levels": [{"charges": "0/-1", "above_valence_band_eV": 0.59, "below_conduction_band_eV": 3.19, "kind": "hole localised at the defect"}], "formation_energy_with_fermi_level_at_valence_band_top_eV": {"0": 1.26, "-1": 1.85}, "formation_energy_with_fermi_level_in_mid_gap_eV": -0.03, "growth_for_these_energies": {"favours_the_defect": "most", "chemical_potentials_from_elements_at_0_K_eV": {"Li": -2.37, "Ca": -4.67}, "in_equilibrium_with": ["the phases into which the crystal would decompose, in its place", "solid B₂S₃ from our own calculations", "solid CaS from the Materials Project", "solid BS₂", "solid Li₅B₇S₁₃ from the Materials Project"]}, "unpaired_electrons": {"0": 1, "-1": 0}, "capture_of_a_carrier": {"charge_before": 0, "captures": "electron", "zero_phonon_line_eV": 3.19, "relaxation_energy_eV": 0.38, "mean_phonon_energy_meV": 51, "huang_rhys_factor": null, "classical_barrier_to_nonradiative_capture_eV": 5.15, "emission_peak_if_radiative_eV": 2.81, "emission_width_at_300_K_eV": 0.38}}, "ground_state": {"method": "r²SCAN", "program": "our DFT code", "energy_above_hull_meV_per_atom": 43, "magnetic_order": "none"}, "notes_on_the_results": {"notes": ["Aligned by the mean electrostatic potential, HSE06's valence-band top lies 0.44 eV below r²SCAN's, and its conduction-band bottom 0.23 eV above r²SCAN's, whose gap is 3.11 eV with the supercell's settings. Unless it is said below, a deep level stays put while those edges move, so its depth changes by that edge's shift.", "At the level (0/−1) the hole is localised on a single S (one with 2 B and 1 Ca neighbours). Its energy is taken from the orbital that it empties, in the distorted cell with that orbital filled, since r²SCAN would spread it out, and moves with the valence-band top from r²SCAN to HSE06. It isn't known whether the defect can turn positive, since no starting structure put a second hole into the first one's distortion.", "At a charge of −1, it has 7 S at 2.48 to 3.50 Å, where Ca had 12 S at 2.94 to 3.46 Å (of which 5 S are now 3.76 to 4.11 Å away), and lies 0.8 Å off the site. At a charge of 0 the defect has the localised hole. 61% of its orbital is on one S, with 13% in all on two more S nearby. The first S's 2 bonds to B, of 1.91 Å, lengthen by 0.04 Å, and its bond to Ca, of 3.09 Å, lengthens by 0.59 Å. The S moves 0.22 Å relative to those neighbours.", "These energies put the crystal 43 meV per atom above its competing phases of other formulas, so it is taken as level with them, which narrows the chemical potentials' range or fixes them.", "At a charge of 0 the defect can capture an electron from the conduction-band bottom, which frees 3.19 eV. The atoms then move, by 3.6 amu^½ Å in mass-weighted distance, and give 0.38 eV to phonons, so the emission peaks at 2.81 eV. Of that relaxation, 0.12 eV is the correction for the cell's size, mostly for the ions' polarisation beyond it. The motion and its forces are only those within the cell. By the forces that set off that motion, the phonons' mean energy is 51 meV, and so the Huang–Rhys factor is 7.5. That makes the band 0.33 eV wide at half its height in the cold, and 0.38 eV at 300 K. The two states' parabolas cross 5.2 eV up, which is the classical barrier to capture without light. Any error in HSE06's gap passes into these energies. Stiff modes rule the phonons' mean energy, and far softer ones the atoms' motion, so that Huang–Rhys factor can't be trusted. In our tests in GaN, this method's emission peaks were 0.15 to 0.9 eV too low.", "By this method a hole also traps itself in the perfect crystal, by 0.28 eV, so no more than the rest of its depth binds it to the defect.", "These numbers aren't settled, and are only for information. With the Fermi level at the valence-band top, the formation energy came out at 1.83 eV at a charge of +1.", "With the Fermi level less than 1.92 eV below the conduction-band bottom its energy is below zero, so it would form until it had pushed the Fermi level back.", "Only the nearest neighbours are listed, so longer bonds may be left out. HSE06 often makes so wide a gap too narrow, by a few tenths of an eV or, in the widest, by over 2 eV, so levels may lie further from one edge or both than is given, and one just inside the true gap may be missed. The edges' error also passes into the formation energies of charged states, and of those with a shallow or localised carrier."]}, "run_times": {"this_property": ["Our DFT code, r²SCAN single point (24 atoms, 36 k-points): 22 s on 4 vCPUs (Intel Xeon).", "Our DFT code, HSE06 single point with band energies (24 atoms, 18 k-points, bands at 6 k-points): 99 s on 16 vCPUs (AMD EPYC).", "Our DFT code, r²SCAN single point with band energies (24 atoms, 64 k-points, bands at 4 k-points): 52 s on 4 vCPUs (Intel Xeon).", "Our DFT code, r²SCAN DFPT Γ-point phonons, permittivity and Born charges with their ground state (24 atoms, 36 k-points, further k-points of its own for the field's response): 71 s on 16 vCPUs (AMD EPYC).", "Our DFT code, r²SCAN DFPT Γ-point phonons with their ground state (24 atoms, 100 k-points): 90 s on 16 vCPUs (AMD EPYC).", "pydefect, finite-size charge corrections, 26 runs: 3 to 8 s each on 4 vCPUs (AMD EPYC), summing to 1.7 min.", "Its runs, timed or not, include those on the perfect crystal, and any on an element, but not those behind its hull of competing phases."]}}